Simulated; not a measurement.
{"title": "A matched pair for the selective deposition of HfO₂: HfCl₄, with BuNH₂ as the inhibitor, on Cu(111) and on HfO₂", "precursor": "HfCl₄ [hafnium tetrachloride]", "inhibitor": "BuNH₂ [butylamine]", "co-reactant": "H₂O [water]", "series": ["Selective deposition: HfCl₄ [hafnium tetrachloride], after each inhibitor, on two surfaces. The first is bare Cu(111), and the second is amorphous HfO₂ with 6.7 OH per nm²"], "method": "Plane-wave PAW DFT, on periodic slabs. Learned potentials quenched any glass and proposed the poses and paths, and r²SCAN+rVV10 refined the lowest, so it gives the structures, bond lengths and charges. The other functionals' energies are single points on those structures, with hybrids only where the slab has a gap. A lower pose or path may exist, and only a few sorts of first reaction were searched. On a layer those were up to three sorts at what is left of the surface, and one attack on the inhibitor.", "known_errors": "Such calculations failed our test of whether they predict a measured selectivity. A kinetic rule, which we fixed beforehand, turned their energies into a call of growth on one surface, on the other, or with no selectivity. It was right for 22 of 50 published cases (44%), where always saying “no selectivity” is right for 25. Of the 25 selective cases it got 6 and had 3 backwards, and it called 9 of the other 25 selective. Where all the functionals agreed it was right for 19 of 38. On 24 further cases it got 11, as does that same guess. This tests the slabs, the energies and that rule together, and says nothing of any one energy's accuracy. The simpler comparisons of rates that are given here weren't tested themselves, and neither they nor the methods' agreement should be read as a forecast of whether or where a film grows. Each surface is one small, ideal patch, which is taken to stay as it is. A rate is that of the most reactive site that was found, however scarce, so a face with few such sites can seem as reactive as one with many. Steps, grain boundaries, dirt, later reactions, the precursor's decomposition in the gas and the growth of nuclei are left out, so a ratio of first steps' rates isn't a film's selectivity. This method's transition states missed our check against measurements: r²SCAN+rVV10 put 18 of 19, mostly of small molecules on silicon and metals, lower against the gas than experiments do, and was off by 0.38 eV on average (76% of their mean size, or 3.7 decades in a rate at 250 °C), and rev-vdW-DF2 by 0.30 eV (59%). A second check judged r²SCAN+rVV10's mean errors by pass marks that we fixed beforehand. Its measurements are mostly of small molecules, and its desorptions mostly of weakly bound ones, near 200 K. The 55 free-energy barriers to desorption from metals were 22% off, mostly too high, which passes, but is no better than guessing one value for all (rev-vdW-DF2 was 30% off, mostly too low, and misses). Without Au and Ag r²SCAN+rVV10's error is 32%, which would miss. The 31 on bare oxides and graphite were 18% off, which passes (rev-vdW-DF2 was 29% off, and misses). The 20 prefactors of desorption were 1.5 decades off, mostly too high, which only just passes, but is no better than guessing one value for all. The 16 free-energy barriers to a first reaction on metals were 26% off, mostly too low, which misses (rev-vdW-DF2 was 26% off, mostly too low, and misses). The 14 free-energy barriers to a layer's decomposition on metals were 51% off, mostly too high, which misses, and is no better than guessing one value for all (rev-vdW-DF2 was 50% off, and misses). The worst was four times too high, in a perfect layer that left its fragments no free site, and 3 more layers gave no value. The 10 chances that a precursor reacts at a collision were 4.2 decades off, too high in 8, which misses, and is no better than guessing one value for all (rev-vdW-DF2 was 4.0 decades off, too high in 8, and misses). About half of those references are our estimates from the dose that saturates a face, whereas the calculation is for its best site. The 12 chances that H₂ or CH₄ reacts at a collision with a metal were 1.6 decades off, too high in 12, which passes (rev-vdW-DF2 was 1.0 decades off, too high in 10, and passes). The 43 full layers' densities were 27% off, which misses. On metals the outcome was right for 42 of 43 molecules that react on heating, and 18 of 27 that leave whole, which misses. Another 5 of its slowest cases hadn't ended. No rate was checked for a precursor of Mo, Ru or Hf, on a native oxide, or for any precursor on a layer.", "definitions": "Energies are electronic ones, in eV, with no zero-point term. A binding energy, a top and a reaction energy count from the surface and the molecule apart, and are negative where they lie lower. A reaction's top is its highest saddle, or what stands in for one, and its products may lie higher still. Its barrier is that top above the whole molecule's bound state, as it's given. No barrier was searched between that state and the gas or a path's start, so the desorption barrier is taken as the binding's size. A reaction's values are those of the site where its path was followed, and its product may lie lower at another. A table of the fastest reaction's rates takes each method's own fastest at each temperature. But on a layer each reaction's way in from the gas was followed too, and gives the top where it's the harder step. A layer's loss counts from the intact layer, with any co-reactant apart. It's that of one of the better-held molecules, so a weaker one may go sooner, and the last ones later. A method that has no value for it is given r²SCAN+rVV10's in the fates. Those and the uptakes are a freshly dosed layer's, before any co-reactant. A star marks what is bound to the surface, and ·H a molecule or ligand that has taken up a hydrogen.", "rates": {"about": "Rates are by transition-state theory, from each named method's energies on r²SCAN+rVV10's structures, with a value for each temperature. The spread is the range of the methods' logarithms. rev-vdW-DF2 and optB88-vdW are close kin, so their agreement shows little. Gases are ideal, with their translation, rigid rotation, symmetry number and spin. Calculated vibrations are r²SCAN+rVV10's harmonic ones, of the whole molecule and of the surface's light atoms that it engages. A small imaginary one counts as real, and any under 50 cm⁻¹ is raised to that. Vibrations from the clean face are r²SCAN+rVV10's harmonic ones for the same sort of state without the inhibitor, so they leave out any entropy that crowding takes. Estimated vibrations come from a rule of ours, which turns a gas's rigid motions into soft vibrations and is fitted to calculated ones, so their prefactors are only typical ones. On 919 calculated states, most of them outside that fit, it misses the free energy's thermal part by 12% on average (about 13-fold in a rate at 280 °C), and by far more with bulky ligands, so it's shifted to match a like calculated state where there is one. Every site is taken to cover 0.2 nm², to match the calculated one, to ignore its neighbours and to trap each molecule that strikes it while it's empty. Desorption follows from that by detailed balance. “At once” marks a constant over kT/h, about 10¹³ s⁻¹, where this theory fails and no spread is given. A reaction's rate is how fast an unreacted site is converted for good, if that were its only reaction. A product can fall back until its by-product leaves, or until a further step uses it up, which is assumed to take a second. Only the time that a site spends unreacted is counted, so a rate can exceed that step's. A layer's group that leaves as a molecule counts as lost only once it's in the gas. An H atom that splits off an arriving molecule on a metal is assumed not to return. The rate includes the wait for a molecule, so it can't exceed the collisions, and methods that all reach that limit may still differ on the barrier. Tunnelling, other conformers and a weakly bound molecule's free gliding are left out, so the spread isn't the whole error. These are single steps on an ideal face, and not rates of growth.", "celsius": [150, 250, 350], "pressures_Pa": {"precursor": 10, "inhibitor": 100, "co-reactant": 100}}, "surfaces": {"Cu(111)": {"is": "bare Cu(111)", "work_function_eV": {"r²SCAN+rVV10": 4.93}}, "HfO₂": {"is": "amorphous HfO₂ with 6.7 OH per nm²", "note": "This is one patch of 1.2 nm² of one glass, whose sites differ from each other and from other patches'.", "slab's_band_edges_from_the_vacuum_eV": {"r²SCAN+rVV10": {"highest_filled": -5.69, "lowest_empty": -1.4}, "HSE06-D3(BJ)": {"highest_filled": -6.39, "lowest_empty": -1.07}}}}, "precursor_on_the_clean_surfaces": {"Cu(111)": {"cell": "0.88 nm², 64 atoms before the gas, 4×4 k-points and 510 eV", "whole_molecule": {"held_by": "4 bonds between its Hf and the face's Cu and 3 bonds between its Cl and the face's Cu", "shortest_distances_Å": {"its Hf to the face's Cu": 2.51, "its Cl to the face's Cu": 2.43}, "its_most_stretched_bond": "Hf–Cl, by 8%", "bader_charge_of_the_bound_molecule_e": -0.3, "binding_energy_eV": {"r²SCAN+rVV10": -1.24, "rev-vdW-DF2": -0.72, "optB88-vdW": -0.78, "spread": "0.52 eV (42%)"}, "vibrations": "calculated", "desorption": {"log10_prefactor_per_second_at_250_C": 16.5, "log10_rate_constant_per_second": {"r²SCAN+rVV10": [3.0, 7.4], "rev-vdW-DF2": [9.2, 10.6, 11.6], "optB88-vdW": [8.5, 10.1, 11.1]}}}, "fastest_reaction_by_r²SCAN+rVV10_at_250_C": {"equation": "HfCl₄ → HfCl₃* + Cl*", "doubts": ["Some of these results are doubtful; see the notes after them."], "sort": "scission of its Hf–Cl bond", "lengths_at_its_top_Å": {"Hf–Cl, parting": 2.95}, "bader_charge_of_the_gas's_atoms_at_its_end_e": -0.21, "reaction_energy_eV": {"r²SCAN+rVV10": -1.19, "rev-vdW-DF2": -0.71, "optB88-vdW": -0.77, "spread": "0.48 eV (40%)"}, "vibrations": "calculated", "log10_prefactor_per_second_at_250_C": 12.8, "notes_on_the_results": {"doubts": ["By r²SCAN+rVV10 at 250 °C its product mostly falls back, so its rate rests on the assumed further step, and would be higher if that is quicker, as when its parts move apart on the metal or one of them desorbs."]}}}, "HfO₂": {"whole_molecule": {"held_by": "2 bonds between its Hf and the face's O, 1 bond between its Cl and the face's Hf and 2 hydrogen bonds between its Cl and the face's H", "shortest_distances_Å": {"its Hf to the face's O": 2.13, "its Cl to the face's Hf": 2.75, "its Cl to the face's H": 2.24}, "its_most_stretched_bond": "Hf–Cl, by 9%", "bader_charge_of_the_bound_molecule_e": -0.12, "binding_energy_eV": {"r²SCAN+rVV10": -2.85, "rev-vdW-DF2": -2.36, "optB88-vdW": -2.59, "HSE06-D3(BJ)": -3.03, "ωB97M-V": -3.01, "spread": "0.67 eV (24%)"}, "vibrations": "calculated", "desorption": {"log10_prefactor_per_second_at_250_C": 17.6, "log10_rate_constant_per_second": {"r²SCAN+rVV10": [-15.0, -8.7, -4.5], "rev-vdW-DF2": [-9.2, -4.1, -0.6], "optB88-vdW": [-11.9, -6.3, -2.5], "HSE06-D3(BJ)": [-17.2, -10.5, -6.0], "ωB97M-V": [-16.9, -10.3, -5.9], "spread": [8.0, 6.4, 5.4]}}}, "fastest_reaction_by_r²SCAN+rVV10_at_250_C": {"equation": "O–H* + HfCl₄ → O–HfCl₃* + HCl", "sort": "exchange of its Cl with the face's O–H", "lengths_at_its_top_Å": {"O–H, parting": 1.39, "H–Cl, forming": 1.43, "Hf–O, forming": 1.88}, "reaction_energy_with_the_by_product_in_the_gas_eV": {"r²SCAN+rVV10": -1.53, "rev-vdW-DF2": -1.23, "optB88-vdW": -1.38, "HSE06-D3(BJ)": -1.68, "ωB97M-V": -1.65, "spread": "0.45 eV (29%)"}, "desorption_barrier_of_the_by_product_eV": {"r²SCAN+rVV10": 0.39, "rev-vdW-DF2": 0.37, "optB88-vdW": 0.41, "HSE06-D3(BJ)": 0.42, "ωB97M-V": 0.34, "spread": "0.08 eV (21%)"}, "vibrations": "calculated", "log10_prefactor_per_second_at_250_C": 12.5}, "other_reactions": [{"equation": "HfCl₄ → HfCl₃* + Cl*", "r²SCAN+rVV10": {"reaction_energy_eV": -2.65}, "notes_on_the_results": {"doubts": ["At 250 °C its product mostly falls back."]}}]}}, "inhibitor_on_the_clean_surfaces": {"Cu(111)": {"cell": "0.88 nm², 64 atoms before the gas, 4×4 k-points and 510 eV", "whole_molecule": {"held_by": "1 bond between its N and the face's Cu", "shortest_distances_Å": {"its N to the face's Cu": 2.1}, "bader_charge_of_the_bound_molecule_e": 0.06, "binding_energy_eV": {"r²SCAN+rVV10": -1.23, "rev-vdW-DF2": -1.0, "optB88-vdW": -1.09, "spread": "0.23 eV (19%)"}, "vibrations": "calculated", "desorption": {"log10_prefactor_per_second_at_250_C": 17.4, "log10_rate_constant_per_second": {"r²SCAN+rVV10": [3.8, 6.5, 8.2], "rev-vdW-DF2": [6.6, 8.7, 10.1], "optB88-vdW": [5.5, 7.8, 9.3], "spread": [2.8, 2.2, 1.9]}}}, "fastest_reaction_by_r²SCAN+rVV10_at_250_C": {"equation": "BuNH₂ → C₄H₁₀N* + H*, by C–H scission", "doubts": ["Some of these results are doubtful; see the notes after them."], "sort": "scission of one of its C–H bonds", "lengths_at_its_top_Å": {"C–H, parting": 2.03}, "bader_charge_of_the_gas's_atoms_at_its_end_e": -0.55, "reaction_energy_eV": {"r²SCAN+rVV10": -0.38, "rev-vdW-DF2": 0.02, "optB88-vdW": 0.02, "spread": "0.40 eV (105%)"}, "vibrations": "calculated", "log10_prefactor_per_second_at_250_C": 13.5, "notes_on_the_results": {"doubts": ["By r²SCAN+rVV10 at 250 °C its H could return within a second, so its rate holds only if that H is carried off.", "Its reaction energy is that of a lower form of the product, to which no way was calculated."]}}, "other_reactions": [{"equation": "BuNH₂ → C₄H₁₀N* + H*, by N–H scission", "doubts": ["Some of these results are doubtful; see the notes after them."], "r²SCAN+rVV10": {"reaction_energy_eV": -0.77}, "notes_on_the_results": {"doubts": ["Its reaction energy is that of a lower form of the product, to which no way was calculated."]}}]}, "HfO₂": {"whole_molecule": {"held_by": "1 bond between its N and the face's Hf", "shortest_distances_Å": {"its N to the face's Hf": 2.44}, "bader_charge_of_the_bound_molecule_e": 0.06, "binding_energy_eV": {"r²SCAN+rVV10": -1.5, "optB88-vdW": -1.52, "HSE06-D3(BJ)": -1.57, "ωB97M-V": -1.57}, "vibrations": "calculated", "desorption": {"log10_prefactor_per_second_at_250_C": 18.2, "log10_rate_constant_per_second": {"r²SCAN+rVV10": [1.8, 5.0, 7.1], "rev-vdW-DF2": [4.2, 6.9, 8.7], "optB88-vdW": [1.7, 4.8, 7.0], "HSE06-D3(BJ)": [1.0, 4.3, 6.5], "ωB97M-V": [1.0, 4.3, 6.5], "spread": [3.2, 2.6, 2.2]}}}, "fastest_reaction_by_r²SCAN+rVV10_at_250_C": {"equation": "OH* + BuNH₂ → C₄H₁₀N* + H₂O", "sort": "condensation of its N–H with the face's O–H group", "lengths_at_its_top_Å": {"N–H, parting": 1.61, "H–O, forming": 1.03, "Hf–N, forming": 2.12}, "desorption_barrier_of_the_by_product_eV": {"r²SCAN+rVV10": 0.91, "rev-vdW-DF2": 0.83, "optB88-vdW": 0.86, "HSE06-D3(BJ)": 0.86, "ωB97M-V": 0.76, "spread": "0.15 eV (16%)"}, "vibrations": "calculated", "log10_prefactor_per_second_at_250_C": 12.8}, "other_reactions": [{"equation": "BuNH₂ → C₄H₁₀N* + H*, by N–H scission", "doubts": ["Some of these results are doubtful; see the notes after them."], "r²SCAN+rVV10": {"reaction_energy_eV": -0.37}, "notes_on_the_results": {"doubts": ["At 250 °C its product mostly falls back.", "Another proposed path, which might be lower, came to nothing in DFT."]}}]}}, "inhibitor_layers": {"Cu(111)": {"form": "a layer of C₄H₁₀N from BuNH₂, held by N–Cu bonds (BuNH₂ → C₄H₁₀N* + ½ H₂)", "molecules_in_the_cell": 9, "molecules_per_nm2": 6.1, "height_Å": 7.5, "bonds_to_the_face": {"N–Cu": {"for_each_molecule": 2.0, "mean_Å": 1.99}}, "share_of_the_face_hidden_from_above": 0.98, "widest_opening_from_above_Å": 0.4, "widest_opening_with_one_missing_Å": 3.3, "energy_of_adding_the_first_eV": {"r²SCAN+rVV10": -0.4, "rev-vdW-DF2": -0.15, "optB88-vdW": -0.24, "spread": "0.25 eV (62%)"}, "loss_by_heat": {"equation": "C₄H₁₀N* → C₄H₉N + H*", "reaction_energy_with_the_by_product_in_the_gas_eV": {"r²SCAN+rVV10": 1.55, "rev-vdW-DF2": 1.33, "optB88-vdW": 1.6, "spread": "0.27 eV (17%)"}, "vibrations": "calculated", "log10_rate_per_molecule_per_second": {"r²SCAN+rVV10": [1.4, 3.7, 5.2], "rev-vdW-DF2": [1.8, 4.0, 5.5], "optB88-vdW": [1.1, 3.5, 5.1], "spread": [0.7, 0.5, 0.4]}}, "loss_by_H₂O": {"equation": "C₄H₁₀N* + H₂O → BuNH₂ + OH*", "doubts": ["Where a top has no imaginary vibration, its softest one is taken as the reaction's.", "Some of these results are doubtful; see the notes after them."], "reaction_energy_with_the_by_product_in_the_gas_eV": {"r²SCAN+rVV10": 0.33, "rev-vdW-DF2": 0.31, "optB88-vdW": 0.5, "spread": "0.19 eV (58%)"}, "vibrations": "calculated", "log10_rate_per_molecule_per_second": {"r²SCAN+rVV10": [-2.1, -1.4, -1.0], "rev-vdW-DF2": [-3.6, -2.6, -2.0], "optB88-vdW": [-3.1, -2.3, -1.6], "spread": [1.5, 1.2, 1.0]}, "notes_on_the_results": {"doubts": ["Its top has no imaginary vibration among the atoms that were moved, so it's very flat, or needs more of the face to move.", "This is of H₂O's binding. No bound state of the whole molecule was found."]}}, "notes_on_the_results": {"doubts": ["At 200 °C, with the inhibitor at 100 Pa and what it gives off at 0.1 Pa, this layer's free energy is about 1.3 eV a cell above that of the clean face, by r²SCAN+rVV10 and a lone molecule's thermal terms. So it would fill only with more of the inhibitor, or less of that gas."]}}, "HfO₂": {"form": "a layer of C₄H₁₀N from BuNH₂, held by N–Hf bonds, in place of some of the face's OH (BuNH₂ + OH* → C₄H₁₀N* + H₂O)", "molecules_in_the_cell": 5, "molecules_per_nm2": 4.2, "height_Å": 4.2, "bonds_to_the_face": {"N–Hf": {"for_each_molecule": 1.6, "mean_Å": 2.25}}, "share_of_the_face_hidden_from_above": 0.94, "widest_opening_from_above_Å": 1.4, "widest_opening_with_one_missing_Å": 3.1, "face's_protons_left_in_the_cell": {"O–H": 3}, "energy_of_adding_the_first_eV": {"r²SCAN+rVV10": 0.34, "rev-vdW-DF2": 0.33, "optB88-vdW": 0.24, "HSE06-D3(BJ)": 0.18, "ωB97M-V": 0.29, "spread": "0.16 eV (47%)"}, "loss_by_heat": {"equation": "C₄H₁₀N* + H* → BuNH₂", "reaction_energy_with_the_by_product_in_the_gas_eV": {"r²SCAN+rVV10": 1.07, "rev-vdW-DF2": 0.91, "optB88-vdW": 1.15, "HSE06-D3(BJ)": 1.03, "ωB97M-V": 1.19, "spread": "0.28 eV (26%)"}, "vibrations": "calculated", "log10_rate_per_molecule_per_second": {"r²SCAN+rVV10": [5.1, 6.6, 7.5], "rev-vdW-DF2": [5.8, 7.1, 7.9], "optB88-vdW": [4.7, 6.6, 7.6], "HSE06-D3(BJ)": [5.2, 6.7, 7.6], "ωB97M-V": [3.8, 6.7]}}, "loss_by_H₂O": {"equation": "C₄H₁₀N* + H₂O → BuNH₂ + OH*", "doubts": ["Where a top has no imaginary vibration, its softest one is taken as the reaction's.", "Some of these results are doubtful; see the notes after them."], "reaction_energy_with_the_by_product_in_the_gas_eV": {"r²SCAN+rVV10": -0.13, "rev-vdW-DF2": -0.15, "optB88-vdW": 0.03, "HSE06-D3(BJ)": -0.02, "ωB97M-V": 0.0, "spread": "0.18 eV (138%)"}, "vibrations": "calculated", "log10_rate_per_molecule_per_second": {"r²SCAN+rVV10": [-0.3, 0.0, 0.3], "rev-vdW-DF2": [-1.2, -0.7, -0.3], "optB88-vdW": [-1.0, -0.6, -0.2], "HSE06-D3(BJ)": [-1.7, -1.1, -0.7], "ωB97M-V": [-2.2, -1.5, -1.0], "spread": [1.9, 1.5]}, "notes_on_the_results": {"doubts": ["Another proposed path, which might be lower, came to nothing in DFT.", "A stretch of its way has no located saddle, and a higher one may lie there.", "Its top has no imaginary vibration among the atoms that were moved, so it's very flat, or needs more of the face to move."]}}, "notes_on_the_results": {"doubts": ["At 200 °C, with the inhibitor at 100 Pa and what it gives off at 0.1 Pa, this layer's free energy is about 1.1 eV a cell above that of the clean face, by r²SCAN+rVV10 and a lone molecule's thermal terms. So it would fill only with more of the inhibitor, or less of that gas."]}}}, "precursor_on_a_full_layer": {"Cu(111)": {"note": "These take the layer as given, though r²SCAN+rVV10 doesn't show it to stay at 150 or 250 or 350 °C.", "cell": "1.48 nm², with 243 atoms in the slab and its layer, 2×2 k-points and a cutoff of 510 eV", "whole_molecule": {"held_by": "no bond or hydrogen bond, going by distances", "shortest_distances_Å": {"its Hf to an inhibitor's H": 2.92}, "height_of_its_Hf_above_the_undisturbed_layer's_highest_heavy_atom_Å": 3.7, "bader_charge_of_the_bound_molecule_e": -0.01, "binding_energy_eV": {"r²SCAN+rVV10": -0.3, "rev-vdW-DF2": -0.26, "optB88-vdW": -0.41, "spread": "0.15 eV (50%)"}, "vibrations": "estimated", "desorption": {"log10_rate_constant_per_second": {"r²SCAN+rVV10": ["at once", "at once", "at once"], "rev-vdW-DF2": ["at once", "at once", "at once"], "optB88-vdW": ["at once", "at once", "at once"]}}}}, "HfO₂": {"note": "These take the layer as given, though r²SCAN+rVV10 doesn't show it to stay at 150 or 250 or 350 °C.", "doubts": ["Some of these results are doubtful; see the notes after them."], "whole_molecule": {"held_by": "bonding of its Hf to an inhibitor's N, hydrogen bonding of its Cl to the face's H and hydrogen bonding of its Cl to an inhibitor's H", "shortest_distances_Å": {"its Cl to the face's H": 2.27, "its Hf to an inhibitor's N": 2.23}, "height_of_its_Hf_above_the_undisturbed_layer's_highest_heavy_atom_Å": -1.6, "bader_charge_of_the_bound_molecule_e": -0.15, "binding_energy_eV": {"r²SCAN+rVV10": -0.78, "rev-vdW-DF2": -0.48, "optB88-vdW": -0.75, "HSE06-D3(BJ)": -0.93, "ωB97M-V": -0.99, "spread": "0.51 eV (65%)"}, "vibrations": "estimated", "desorption": {"log10_prefactor_per_second_at_250_C": 18.2, "log10_rate_constant_per_second": {"r²SCAN+rVV10": [9.1, 10.9, 12.0], "rev-vdW-DF2": [12.7, "at once", "at once"], "optB88-vdW": [9.4, 11.1, 12.2], "HSE06-D3(BJ)": [7.4, 9.4, 10.8], "ωB97M-V": [6.6, 8.9, 10.3], "spread": [6.1, null, null]}}}, "other_reactions": [{"equation": "[C₄H₁₀N]* + HfCl₄ → Cl* + [C₄H₁₀N]HfCl₃, where the inhibitor's group is in square brackets", "doubts": ["Some of these results are doubtful; see the notes after them."], "r²SCAN+rVV10": {"reaction_energy_with_the_by_product_in_the_gas_eV": 0.33}, "notes_on_the_results": {"doubts": ["Other bonds changed too, or an inhibitor was pushed up, and the energies include that."]}}], "notes_on_the_results": {"doubts": ["The whole precursor also has a lower state between the inhibitors. In r²SCAN+rVV10 it lies at -1.76 eV from the gas, and a held structure on that way in at -0.31. The rates don't wait in it, and so may be too high where it's cool."]}}}, "precursor_on_a_layer_with_one_molecule_missing": {"Cu(111)": {"note": "These take the layer as given, though r²SCAN+rVV10 doesn't show it to stay at 150 or 250 or 350 °C.", "cell": "1.48 nm², with 228 atoms in the slab and its layer, 2×2 k-points and a cutoff of 510 eV", "not_searched": ["The products of scission of its Hf–Cl bond didn't keep their bonds as DFT relaxed them."], "whole_molecule": {"held_by": "no bond or hydrogen bond, going by distances", "shortest_distances_Å": {"its Hf to an inhibitor's H": 3.33}, "height_of_its_Hf_above_the_undisturbed_layer's_highest_heavy_atom_Å": 1.6, "bader_charge_of_the_bound_molecule_e": 0.0, "binding_energy_eV": {"r²SCAN+rVV10": -0.46, "rev-vdW-DF2": -0.43, "optB88-vdW": -0.66, "spread": "0.23 eV (50%)"}, "vibrations": "estimated", "desorption": {"log10_rate_constant_per_second": {"r²SCAN+rVV10": [12.3, "at once", "at once"], "rev-vdW-DF2": [12.7, "at once", "at once"], "optB88-vdW": [9.9, 11.2, 12.0], "spread": [2.8, null, null]}}}}, "HfO₂": {"note": "These take the layer as given, though r²SCAN+rVV10 doesn't show it to stay at 150 or 250 or 350 °C.", "doubts": ["Some of these results are doubtful; see the notes after them."], "whole_molecule": {"held_by": "bonding of its Hf to the face's O, bonding of its Cl to the face's Hf and hydrogen bonding of its Cl to the face's H", "shortest_distances_Å": {"its Cl to the face's Hf": 3.07, "its Hf to the face's O": 2.08}, "height_of_its_Hf_above_the_undisturbed_layer's_highest_heavy_atom_Å": -3.3, "bader_charge_of_the_bound_molecule_e": -0.17, "binding_energy_eV": {"r²SCAN+rVV10": -2.02, "rev-vdW-DF2": -1.71, "optB88-vdW": -1.95, "HSE06-D3(BJ)": -2.23, "ωB97M-V": -2.25, "spread": "0.54 eV (27%)"}, "vibrations": "estimated", "desorption": {"log10_prefactor_per_second_at_250_C": 17.2, "log10_rate_constant_per_second": {"r²SCAN+rVV10": [-6.5, -1.9, 1.1], "rev-vdW-DF2": [-2.7, 1.1, 3.7], "optB88-vdW": [-1.2, 1.7], "HSE06-D3(BJ)": [-9.0, -4.0, -0.6], "ωB97M-V": [-9.2, -4.2, -0.8]}}}, "other_reactions": [{"doubts": ["Some of these results are doubtful; see the notes after them."], "notes_on_the_results": {"doubts": ["At 250 °C its product mostly falls back.", "Its saddle wasn't followed down to the reactants and the products.", "Other bonds changed too, or an inhibitor was pushed up, and the energies include that."]}}], "notes_on_the_results": {"doubts": ["Other bonds changed too, or an inhibitor was pushed up, and the energies include that."]}}}, "comparison": {"about": "These are calculated steps on ideal slabs, and no forecast of whether or where a film grows, even where the methods agree. A rule that we built on such steps called 22 of 50 published cases of selective deposition rightly (44%), where always saying “no selectivity” gets 25. What follows comes from the same states as the rates above. The precursor's uptake is how often an empty site gains it for at least a second. Where the bound molecule stays that long, every collision is assumed to count, less any that a calculated saddle before that state turns back. Otherwise it's the collisions times the chance of its likeliest reaction that leaves its central atom there. It has a range where a product can fall back or carry that atom off, or where the whole molecule, if it ignored its neighbours, would fill most sites but leaves within a second, as the further step that uses that state up takes a second or no time. Where r²SCAN+rVV10 has a by-product leave within that second, its calculated exit is the further step, and gives no range. By our own criterion the inhibitor stays where a lone molecule takes the layer's form within 100 s at 100 Pa, and then can't return to the gas within a second. A form that loses an H to a metal, or an acidic one to a bare metallic nitride's N or a metal's adsorbed O (whose hop to the metal is assumed), stays instead unless it's over 0.2 eV uphill in free energy, with that H adsorbed or gone as H₂ at 0.1 Pa, and always where we lack the H's energy. The layer is then taken to be complete, unless heat removes one of its molecules, or takes one over the top of a scission on a metal (other than a β hydrogen's), within a second, which may only thin it, and the precursor then has no rate. Nor has it where a form that wouldn't last crosses such a top, or loses one of two fragments other than H, sooner than it returns to the gas. Otherwise, where no form stays the surface is taken to be clean, though a few molecules may still break there, and where only another form does, whose layer wasn't calculated, the precursor has no rate. A layer is full by our own cut-off on what a further molecule gains, and a missing molecule's site is as it was before the inhibitor came. Further bonds, cross-links and reactions of a molecule's leftover ligands are left out, and only a few sorts of loss were searched. A form that has given off a by-product is assumed not to return, though on a hydroxylated oxide it might, by taking a neighbouring OH's proton.", "the_inhibitor's_fate": {"Cu(111)": {"r²SCAN+rVV10": ["reacts too slowly to stay", "thins or decomposes", "doesn't stay"], "rev-vdW-DF2": ["doesn't stay", "doesn't stay", "doesn't stay"], "optB88-vdW": ["reacts too slowly to stay", "doesn't stay", "doesn't stay"]}, "HfO₂": {"r²SCAN+rVV10": ["reacts too slowly to stay", "thins or decomposes", "thins or decomposes"], "rev-vdW-DF2": ["has no known fate (its layer's energies and a lone molecule's disagree)", "thins or decomposes", "thins or decomposes"], "optB88-vdW": ["reacts too slowly to stay", "thins or decomposes", "thins or decomposes"], "HSE06-D3(BJ)": ["reacts too slowly to stay", "thins or decomposes", "thins or decomposes"], "ωB97M-V": ["reacts too slowly to stay", "thins or decomposes", "thins or decomposes"]}}, "log10_of_the_precursor's_uptake_on_Cu(111)_over_that_on_HfO₂": {"without the inhibitor": {"r²SCAN+rVV10": ["-3.0 to 0.0", "-5.5 to 0.0", "-7.2 to 0.0"], "rev-vdW-DF2": ["-8.8 to 0.0", "-10.2 to 0.0", "-11.1 to -0.1"], "optB88-vdW": ["-8.1 to 0.0", "-9.6 to 0.0", "-10.6 to 0.0"], "spread": [5.8, 4.7, 3.9]}}, "at_250_C": {"the inhibitor": "By r²SCAN+rVV10, on Cu(111) the inhibitor thins or decomposes, and on HfO₂ it thins or decomposes. On Cu(111) the layer's form lasts only if the H that it loses is carried off. On Cu(111) heat removes a better-held molecule of the layer in about 10^-4 s (C₄H₁₀N* → C₄H₉N + H*, +1.6 eV). What that leaves can differ from the calculated gap. On Cu(111) H₂O removes a better-held molecule of the layer in very roughly 10^1 s (C₄H₁₀N* + H₂O → BuNH₂ + OH*, +0.3 eV). What that leaves can differ from the calculated gap. On HfO₂ heat removes a better-held molecule of the layer in about 10^-7 s (C₄H₁₀N* + H* → BuNH₂, +1.1 eV). What that leaves can differ from the calculated gap. On HfO₂ H₂O removes a better-held molecule of the layer in very roughly 10^0 s (C₄H₁₀N* + H₂O → BuNH₂ + OH*, -0.1 eV). What that leaves can differ from the calculated gap. By rev-vdW-DF2 and optB88-vdW, on Cu(111) it doesn't stay.", "without the inhibitor": "By r²SCAN+rVV10, on Cu(111) the precursor is taken up by reacting (HfCl₄ → HfCl₃* + Cl*), at about 10^-1 s⁻¹, or at about 10^4 s⁻¹ if that product, which can fall back, is used up at once. On HfO₂ the precursor binds by 2.8 eV and stays, and is assumed to be taken up at every collision, which is an upper limit, as any barrier on its way in is left out. Its calculated uptake is left undecided between the two by all 3 methods."}}, "run_times": {"about": "Measured hours of all the calculations that this pair draws on, most of which other records share. A card is a GPU.", "programs": ["dft", "dft", "PET-MAD-S 1.6.0", "dft-python", "simple-dftd3 1.7"], "r²SCAN+rVV10": {"core_hours": 1966.77}, "rev-vdW-DF2": {"core_hours": 268.9}, "optB88-vdW": {"core_hours": 256.18}, "HSE06-D3(BJ)": {"core_hours": 108.04, "card_hours": 0.11}, "ωB97M-V": {"core_hours": 411.26, "card_hours": 0.27}, "searches, and other runs": {"core_hours": 1083.38, "card_hours": 0.39}}}